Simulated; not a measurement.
{"formula": "MgZnSnF6", "space_group": "P312", "property": "surface energy and band edges", "of": {"face": "(0 0 0 1)", "termination": "half a plane of Sn, with 3 F at 1.46 Å beneath it as cut"}, "method": {"name": "r²SCAN on a slab", "program": "dft"}, "notes": ["The cut leaves half of one plane on each side, and a face that ends in a whole plane can have very different values.", "The cut breaks 12.4 Sn–F (2.42 Å) bonds per nm², for the two new faces together.", "The slab is bare and stoichiometric. A learned potential (PET-OMat) chose its cut and starting positions, from which r²SCAN relaxed it.", "The values leave out spin–orbit coupling.", "The remaining notes are on the crystal's structure and ground state.", "The gap of a halide in r²SCAN is typically 25 to 35% too narrow, by our tests."], "caution": "Some of these results are doubtful; see the notes after them.", "structure": {"cell": {"a": 5.294, "c": 5.104}, "sites": [["Mg", "1a", 0, 0, 0], ["Zn", "1c", "1/3", "2/3", 0], ["Sn", "1f", "2/3", "1/3", 0.5], ["F", "6l", 0.0284, 0.3273, 0.2137]], "relaxed_in": "r²SCAN", "starting_structure": "a calculated one from the Alexandria database", "slab": {"atoms": 54, "thickness_A": 15.3, "surface_cell": {"a": 5.29, "b": 9.17, "gamma": 90.0}}}, "values": {"surface_energy_J_per_m2": null, "ionisation_energy_eV": null, "electron_affinity_eV": null}, "ground_state": {"method": "r²SCAN", "program": "dft", "energy_above_hull_meV_per_atom": 58, "magnetic_order": "none"}, "notes_on_the_results": {"notes": ["More than 3.5 Å below the face, neighbouring atoms move 0.7 Å against each other as the slab relaxes, so it may no longer be a piece of this crystal. So its figures are unreliable, and none is given as a value."], "on_the_method": {"known_error": "None applies, since it gives no value."}}, "run_times": {"this_property": ["The learned potential PET-OMat, first guess at the structure, which DFT may not use (9 atoms): 12 s on 4 vCPUs (Intel Xeon).", "The learned potential PET-OMat, screening and relaxations of candidate slabs, 3 runs (at most 128 atoms): from 84 s (1 face) to 9.0 min (12 faces) on 16 vCPUs (AMD EPYC), summing to 12 min.", "r²SCAN single point, 10 runs (cell with vacuum): from 15 s (45 atoms, 16 k-points) to 46 s (90 atoms, 8 k-points) on 16 vCPUs (Intel Xeon), summing to 4.8 min.", "r²SCAN single point, 7 runs: from 13 s (9 atoms, 96 k-points) to 72 s (27 atoms, 16 k-points, cell with vacuum) on 4 vCPUs (Intel Xeon), summing to 4.2 min.", "r²SCAN relaxation in a fixed cell, 7 runs (cell with vacuum): from 23 s (27 atoms, 16 k-points, 6 steps) to 3.0 min (54 atoms, 8 k-points, 11 steps) on 16 vCPUs (Intel Xeon), summing to 7.7 min.", "r²SCAN single point with band energies, 3 runs (cell with vacuum): from 55 s (45 atoms, 16 k-points, bands at 38 k-points) to 1.9 min (90 atoms, 8 k-points, bands at 22 k-points) on 16 vCPUs (Intel Xeon), summing to 3.9 min.", "r²SCAN single point with band energies (9 atoms, 4×4×4 k-mesh, bands at 1 k-point): 11 s on 4 vCPUs (Intel Xeon).", "HSE06 single point with band energies (9 atoms, 4×4×4 k-mesh, bands at 2 k-points): 20 s on 16 vCPUs (AMD EPYC).", "HSE06 single point, 3 runs (cell with vacuum): from 25 s (27 atoms, 9 k-points) to 2.8 min (54 atoms, 6 k-points) on 16 vCPUs (Intel Xeon), summing to 4.0 min.", "Together these used 9.0 vCPU-hours.", "These runs were for 4 cuts of its faces together."]}}